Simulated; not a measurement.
{"material": "ZrO2 with Al on 6.25% of the cation sites and compensating vacancies on 1.56% of the O sites, as a (001) film at +3% biaxial strain", "wanted": "its permittivity, stiffness and piezoelectric constants", "series": ["Fluorite oxides with 2 Al on cation sites and 1 anion vacancy, in a cell of 32 formula units, as a (001) film at +3% strain: the host changes", "ZrO2 with 2 Al on cation sites and 1 anion vacancy, in a cell of 32 formula units, as a (001) film: the strain changes", "ZrO2 with 2 X on cation sites and 1 anion vacancy, in a cell of 32 formula units, as a (001) film at +3% strain: the element X changes"], "method": "Plane-wave PAW DFT in our DFT code, at 0 K, in a neutral periodic cell of 32 formula units, Zr30Al2O63, with a smooth cutoff centred at 570 eV (510 in HSE06). Structures were searched with the learned potential PET-MAD, and relaxed on the forces of r²SCAN+rVV10. The cations are in one fixed quasi-random arrangement. Vacancies and guest anions are on the lowest sites that a search of each stress-free phase found. The search for the tetragonal phase leans against forms in which Hf and Zr lose their eighth bond, so such a form can lie lower. The film is a bulk cell with no surfaces, whose plane is held at this strain from the same composition's stress-free polar phase (positive is tensile). It can stretch and shear out of that plane. The other phases are clamped to that plane, each in the lowest of the orientations that fit it best. One that wasn't found may last in an orientation that fits less well. Values in r²SCAN, PBEsol and LDA are each relaxed again in that functional, on its own lattice. Gaps are between the last filled and the first empty level on four k-points that include Γ, after a search for lower electronic states, and HSE06's are on the r²SCAN+rVV10 structures. Optical permittivities and Born charges are by perturbation theory, on k-points that our DFT code refines. The ions' harmonic response, the stiffness and the Berry phases are by finite differences on the k-point (¼, ¼, ¼).", "definitions": "Permittivities are relative and at fixed strain, stiffnesses are at fixed field, and piezoelectric constants are the proper ones. All are those of one domain, with no part from moving walls, hopping defects or a change of phase. Axes 1, 2 and 3 are x, y and z, which lie along or near each cell's a, b and c. In the polar phase a is the long axis, and c points along the polarisation as counted from the fluorite structure. The tetragonal phase has a cell like the fluorite's, and its fourfold axis is that of its largest shift, which is usually a. d33f is along the normal of the film, with the plane across it clamped. A mean is a third of the trace. Stiffnesses are the slopes of the stress in the strained state, and C13 is that of σ3. The effective polar frequency is that at which one vibration with all the Born charges' strength would give the ions' part of the permittivity. The shifts are means along axis 3, for a field or a strain along it, and linearity is tested only there. Coordinations are Hoppe's effective ones.", "known_errors": ["Mean errors of r²SCAN+rVV10 against measurements at room temperature, with marks that were set beforehand: monoclinic and polar fluorites' static permittivity, 17% on 4 values (mark 25%); bulk yttria-stabilised zirconia's static permittivity, 21% on 4 values (mark 20%) and 44% on 1 change with doping, which misses; doped tetragonal and cubic films' static permittivity, 41% on 6 values (mark 25%), which misses; yttria-stabilised zirconia's optical permittivity, 9% on 1 value (mark 10%).", "For HfO2 and its alloys alone, the sizes were off by these amounts: static permittivity −31 to +145% (8 values).", "For ZrO2 and its alloys alone, the sizes were off by these amounts: static permittivity −11 to +27% (6 values); optical permittivity +9% (1 value).", "Laboratories differ by up to about half on these permittivities. Stiffnesses, piezoelectric constants, strained films and uncompensated vacancies weren't checked against measurements.", "Against denser k-meshes, in one or two doped cells, the semilocal permittivities, stiffnesses and e33 moved by 0.2% at most, and the shears' e by under 2%, but the one k-point splits tetragonal HfO2's two equal principal values by up to 6%.", "In 16 polar cells VASP, along our DFT code's patterns of shifts, differed on average by 2.9% in the ions' part of ε33, 3.7% in e33 and 0.6% in C33.", "In 3 doped hafnias, the standard deviation between two or three quasi-random arrangements was 0 to 2% in the monoclinic phase's mean static permittivity, 1 to 5% in the polar one's, 18 to 39% in the tetragonal one's and 7 to 43% in e33.", "In 5 doped zirconias, the standard deviation between two or three quasi-random arrangements was 0 to 1% in the monoclinic phase's mean static permittivity, 1 to 10% in the polar one's, 2 to 7% in the tetragonal one's and 3 to 32% in e33."], "phases": {"polar orthorhombic (Pca2₁)": {"not_found": "It relaxed to a structure nearer to the monoclinic phase. It ended 0.15 Å rms from the pure monoclinic phase, with 0 atoms over 0.7 Å from its sites, and 19% of the way to the Pbcn phase."}, "tetragonal (P4₂/nmc)": {"not_found": "It distorted past our own limits for counting it as that phase. It ended 0.52 Å rms from the pure tetragonal phase, with 4 atoms over 0.7 Å from its sites, and 19% of the way to the antipolar phase."}, "monoclinic (P2₁/c)": {"orientation": "It has its long axis (when stress-free) in the film's plane and its twofold axis in the film's plane.", "mean_static_permittivity": {"r²SCAN+rVV10": 19.4, "r²SCAN": 19.6, "PBEsol": 20.1, "LDA": 19.1}, "static_permittivity_normal_to_the_film": {"r²SCAN+rVV10": 21.2, "r²SCAN": 21.4, "PBEsol": 22.2, "LDA": 21.1}, "static_permittivity's_principal_values": {"r²SCAN+rVV10": [16.6, 19.9, 21.6], "r²SCAN": [16.8, 20.2, 21.9], "PBEsol": [17.4, 20.7, 22.4], "LDA": [16.5, 19.7, 21.3]}, "mean_optical_permittivity": {"r²SCAN+rVV10": 4.73, "r²SCAN": 4.71, "PBEsol": 5.14, "LDA": 5.14}, "gap_eV": {"r²SCAN+rVV10": 4.17, "r²SCAN": 4.21, "PBEsol": 3.63, "LDA": 3.58, "HSE06": 5.26}, "lattice_constants_A": {"r²SCAN+rVV10": [5.414, 5.195, 5.102], "r²SCAN": [5.434, 5.206, 5.117], "PBEsol": [5.398, 5.184, 5.096], "LDA": [5.345, 5.15, 5.054]}, "what_explains_them_in_r²SCAN+rVV10": {"angles_deg": [90.2, 99.5, 90.0], "volume_per_cation_site_A3": 35.39, "density_g_per_cm3": 5.571, "by_element": {"Al": {"coordination": 5.0, "bond_A": 1.915, "bader_charge_e": 2.59, "mean_born_charge_e": 3.32, "shift_against_O_pm_per_MV_per_cm": 0.54}, "Zr": {"coordination": 6.4, "bond_A": 2.136, "bader_charge_e": 2.68, "mean_born_charge_e": 5.22, "shift_against_O_pm_per_MV_per_cm": 0.67}, "O": {"coordination": 3.3, "bond_A": 2.122, "bader_charge_e": -1.36, "mean_born_charge_e": -2.59}}, "mean_stress_in_the_plane_GPa": 4.1, "vacancies'_and_guest_anions'_sites": [{"what": "anion vacancy", "bonded_sites": ["Al", "Zr", "Zr"], "nearest_dopant_A": 2.1}], "effective_polar_frequency_per_cm": 343, "ions'_part_of_the_permittivity_33": {"linear": 16.4, "between fields of ±1 MV/cm": 16.4}}}}, "r²SCAN+rVV10_structure_of_the_monoclinic_phase": {"cell_A": [[10.829, 0.0, 0.0], [0.0, 10.39, 0.0], [-1.679, -0.042, 10.064]], "fractional_positions": {"Al": "0.9660 0.0156 0.9947; 0.2431 0.1983 0.5335", "Zr": "0.9796 0.5250 0.0152; 0.0134 0.2575 0.2341; 0.0189 0.7827 0.2300; 0.9907 0.0344 0.5107; 0.9766 0.5233 0.5115; 0.0173 0.2692 0.7496; 0.0144 0.7758 0.7338; 0.2310 0.2209 0.0152; 0.2288 0.7343 0.0035; 0.2673 0.9872 0.2403; 0.2762 0.4946 0.2208; 0.2243 0.7273 0.5084; 0.2714 0.9755 0.7352; 0.2575 0.4716 0.7309; 0.4823 0.0184 0.0103; 0.4800 0.5172 0.0043; 0.5201 0.2706 0.2335; 0.5189 0.7738 0.2361; 0.4835 0.0204 0.5110; 0.4730 0.5150 0.5074; 0.5135 0.2655 0.7342; 0.5166 0.7660 0.7318; 0.7343 0.2252 0.0065; 0.7288 0.7291 0.0118; 0.7741 0.9803 0.2352; 0.7692 0.4785 0.2346; 0.7311 0.2295 0.5102; 0.7285 0.7280 0.5124; 0.7702 0.9759 0.7357; 0.7638 0.4785 0.7372", "O": "0.1652 0.1535 0.1823; 0.1152 0.3905 0.1324; 0.1392 0.6379 0.1444; 0.0998 0.9114 0.0983; 0.0818 0.1828 0.4185; 0.0463 0.6671 0.4033; 0.1970 0.8404 0.3388; 0.1497 0.1270 0.6527; 0.0946 0.3873 0.6171; 0.1353 0.6269 0.6472; 0.1117 0.8836 0.5963; 0.0530 0.1512 0.9256; 0.1897 0.3419 0.8550; 0.0490 0.6605 0.9029; 0.1910 0.8423 0.8395; 0.3958 0.1242 0.1490; 0.3631 0.3713 0.0937; 0.3885 0.6265 0.1461; 0.3587 0.8709 0.1003; 0.3072 0.0933 0.4183; 0.4275 0.3972 0.3411; 0.2888 0.5768 0.4022; 0.4448 0.9100 0.3427; 0.3938 0.1154 0.6561; 0.3344 0.3464 0.5908; 0.3831 0.6168 0.6437; 0.3615 0.8636 0.5982; 0.3058 0.0878 0.9064; 0.4389 0.4067 0.8338; 0.2996 0.5896 0.9038; 0.4435 0.9008 0.8449; 0.6466 0.1230 0.1476; 0.6108 0.3769 0.0962; 0.6367 0.6213 0.1474; 0.6105 0.8770 0.0990; 0.5604 0.1533 0.4000; 0.6889 0.3481 0.3449; 0.5456 0.6552 0.4026; 0.6962 0.8436 0.3439; 0.6417 0.1210 0.6464; 0.5988 0.3745 0.5964; 0.6340 0.6190 0.6464; 0.6107 0.8742 0.5976; 0.5557 0.1547 0.9033; 0.6907 0.3393 0.8407; 0.5525 0.6547 0.9007; 0.6930 0.8383 0.8407; 0.9023 0.1166 0.1383; 0.8604 0.3673 0.1005; 0.8885 0.6290 0.1501; 0.8581 0.8714 0.0972; 0.8206 0.1095 0.3957; 0.9492 0.4081 0.3442; 0.7989 0.5897 0.4042; 0.9512 0.9199 0.3432; 0.8935 0.1271 0.6480; 0.8519 0.3731 0.6029; 0.8829 0.6297 0.6502; 0.8615 0.8734 0.5963; 0.8080 0.0872 0.9034; 0.9403 0.4054 0.8519; 0.8024 0.5892 0.9075; 0.9449 0.9102 0.8462"}}, "run_times": ["one phase's search with PET-MAD, and its r²SCAN+rVV10 relaxations in our DFT code, 6 runs (95 atoms): 612 to 2,609 s each on 4 vCPUs (AMD EPYC).", "one phase's r²SCAN+rVV10 relaxations in our DFT code as a clamped film, with starts and steps from PET-MAD, 3 runs (95 atoms): 198 to 744 s each on 8 vCPUs (AMD EPYC, Intel Xeon).", "r²SCAN+rVV10 relaxations and responses to fields and strains, for 1 phase, in our DFT code (95 atoms): 921 s on 16 vCPUs (Intel Xeon).", "the phases relaxed again in r²SCAN, in our DFT code, with steps from PET-MAD (95 atoms): 111 s on 8 vCPUs (AMD EPYC).", "r²SCAN relaxations and responses to fields and strains, for 1 phase, in our DFT code (95 atoms): 564 s on 16 vCPUs (Intel Xeon).", "the phases relaxed again in PBEsol, in our DFT code, with steps from PET-MAD (95 atoms): 84 s on 8 vCPUs (Intel Xeon).", "PBEsol relaxations and responses to fields and strains, for 1 phase, in our DFT code (95 atoms): 339 s on 16 vCPUs (Intel Xeon).", "the phases relaxed again in LDA, in our DFT code, with steps from PET-MAD (95 atoms): 103 s on 8 vCPUs (AMD EPYC).", "LDA relaxations and responses to fields and strains, for 1 phase, in our DFT code (95 atoms): 190 s on 16 vCPUs (AMD EPYC).", "HSE06 single points in our DFT code, with a search for lower electronic states (95 atoms): 259 s on 16 vCPUs (Intel Xeon)."]}